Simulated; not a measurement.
{"formula": "FePtCu", "space_group": "Imm2", "property": "magnetic ground state among collinear orders", "method": {"name": "r²SCAN", "program": "dft", "known_error": "On metals of V to Ni other than oxides and halides in our tests, it told rightly whether a magnet has a net moment or is an antiferromagnet in 82 of 96, made strong magnets' net moments 14% too large on average, and gave moments to 13 of 22 that have no magnetic order. Its competing phases and elements may have used any of our builds. Put on one zero, their energies agreed within 0.13 meV per atom in nine of ten, but about one magnetic run in fifty ended in another state."}, "notes": ["The moments are spins alone, and a site's is that within a sphere whose radius is about 0.4 of its atom's shortest bond.", "The values with spin–orbit coupling rest on a further run, with no atom moved and the spins started along c. All the others leave it out.", "Moments that are too large can reverse the polarisation's sign, as they do in iron.", "r²SCAN puts the magnetic metals Cr, Fe and Co too low in energy beside many of their compounds, so one that has been made can seem unstable, most of all where that element is among its competing phases.", "In our tests r²SCAN made most magnetic metals' net moments too large, a few by over half. A weak moment can be several times too large, and even a large one may not be real."], "caution": "Some of these results are doubtful; see the notes after them.", "values": {"magnetic_order": "ferromagnetic", "kind_of_order_is_decided_in_this_method": true, "net_moment_μB_per_formula_unit": 3.53, "magnetisation_T": 1.04, "site_moments_μB": {"Fe": 3.26, "Pt": 0.32, "Cu": 0.07}, "spin_polarisation_at_fermi_level_percent": -44, "with_spin_orbit": {"sizes_of_spin_moments_μB": {"Fe": 3.26, "Pt": 0.32}, "net_spin_moment_μB_per_formula_unit": 3.52}, "without_it_on_the_same_k_points": {"sizes_of_spin_moments_μB": {"Fe": 3.27, "Pt": 0.33}, "net_spin_moment_μB_per_formula_unit": 3.53}, "list_of_orders": [{"order": "parallel spins", "energy_meV_per_magnetic_atom": 0}, {"order": "spins opposed in none of the Fe–Fe pairs at 2.71 Å, none at 3.67 Å and 1/3 at 4.57 Å", "energy_meV_per_magnetic_atom": 56}, {"order": "spins opposed in half of the Fe–Fe pairs at 2.71 Å, none at 3.67 Å and 1/3 at 4.57 Å", "energy_meV_per_magnetic_atom": 103}, {"order": "spins opposed in none of the Fe–Fe pairs at 2.71 Å, none at 3.67 Å and 2/3 at 4.57 Å", "energy_meV_per_magnetic_atom": 123}, {"order": "spins opposed in all of the Fe–Fe pairs at 2.71 Å, all at 3.67 Å and 1/3 at 4.57 Å", "energy_meV_per_magnetic_atom": 189}]}, "structure": {"cell": {"a": 2.712, "b": 3.673, "c": 7.92}, "sites": [["Fe", "2a", 0, 0, 0], ["Pt", "2a", 0, 0, 0.3322], ["Cu", "2a", 0, 0, 0.664]], "relaxed_in": "r²SCAN", "starting_structure": "a calculated one from the Alexandria database"}, "ground_state": {"method": "r²SCAN", "program": "dft", "energy_above_hull_meV_per_atom": 24}, "notes_on_the_results": {"notes": ["By their coarse meshes of k-points, the list's energies can be several meV off.", "The polarisation is averaged over about 0.1 eV, and is negative since it favours the minority spin.", "This is the lowest state found from 11 collinear starts. The list's distances and energies, per Fe, are from rougher runs with fewer k-points, on the structure relaxed from parallel spins. With the two compared states relaxed and with the full k-points, the best other state of short period (spins opposed in none of the pairs at 2.71 Å, none at 3.67 Å and 2/3 at 4.57 Å) lies 117 meV per Fe higher. An order that turns over less often, as with two layers up and two down, or unevenly, as with one spin in four, lies closer to parallel spins, at +54 meV per Fe with the full k-points, but isn't counted as the best other state. At least one more order whose period is longer than the shortest in its direction lies closer too, and isn't counted either. The list leaves out further states, from +153 up."]}}